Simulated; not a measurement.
{"formula": "Na2Mg(CO3)2", "space_group": "R-3", "property": "the elastic constants, and the bulk, shear and Young's moduli", "method": {"name": "small strains, starting from the crystal as relaxed in revTPSS", "program": "VASP 6.6.1", "run_in": "revTPSS", "as_run": ["VASP strained the relaxed crystal, in revTPSS."], "by_quantity": ["bulk modulus: revTPSS, Hill's mean"], "in_general": "The cell is strained slightly along each independent direction, its atoms are relaxed, and the elastic constants are read from the stresses, in the ground state's own method and magnetic order. The moduli are Hill's means for a dense polycrystal at 0 K. They say how a perfect crystal gives at first, and nothing of when it yields or breaks. Our DFT code, VASP or ABINIT gives the forces and stresses, and our own scripts fit the constants to them. Outside our DFT code they also relax the atoms, and they correct VASP's stress for its cutoff."}, "notes": ["VASP strained the relaxed crystal, in revTPSS."], "caution": "Some of these results are doubtful; see the notes after them.", "values": {"bulk_modulus_in_GPa": 66, "shear_modulus_in_GPa": 38, "Young's_modulus_in_GPa": 95}, "structure": {"cell": {"a": 4.969, "c": 16.414}, "sites": [["Na", "6c", 0, 0, 0.2005], ["Mg", "3a", 0, 0, 0], ["C", "6c", 0, 0, 0.4093], ["O", "18f", 0.0428, 0.4533, 0.256]], "relaxed_in": "revTPSS", "starting_structure": "a measured one from the Crystallography Open Database"}, "notes_on_the_results": {"notes": ["Elastic constants in GPa (atoms relaxed under strains of about 1%, x along a and y in the plane of a and b): C₁₁ = 171, C₁₂ = 43.3, C₁₃ = 25.7, C₃₃ = 91.0, C₄₄ = 22.0, C₁₄ = −11.7, C₁₅ = 4.8.", "A polycrystal, by Hill's mean: bulk modulus 65.5 GPa, shear modulus 37.6 GPa, Young's modulus 94.6 GPa, Poisson's ratio 0.26. The crystal is so anisotropic that the mean is only a rough guide, since Reuss's and Voigt's bounds put the shear modulus between 31.1 and 44.1 GPa."]}, "run_times": {"this_calculation": ["The learned potential PET-OMat, finite-difference Hessian to precondition DFT's relaxation, 5 runs (11 atoms): 10 to 11 s each on 4 vCPUs (AMD EPYC), summing to 52 s.", "VASP, revTPSS relaxation in a fixed cell for the elastic constants, 5 runs (11 atoms, 196 k-points): from 99 s (2 steps) to 10 min (3 steps) on 16 vCPUs, summing to 30 min.", "Together these used 8.0 vCPU-hours."]}}